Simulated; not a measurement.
{"formula": "TaAl3", "space_group": "I4/mmm", "property": "relaxed structure and ground state", "method": {"name": "MS2", "program": "VASP 6.6.1", "in_general": "The crystal is relaxed with density functional theory in VASP, a plane-wave PAW code, using MS2, a meta-GGA functional, with spin. DFT starts from a learned potential's guess (PET-MAD or PET-OMat) where that lies near the starting structure, and from the starting structure too where the guess goes far. A few collinear magnetic orders are tried wherever a moment survives, and the relaxation keeps the starting symmetry unless such an order lowers it. All this is at 0 K, for perfectly ordered crystals, without zero-point energy, spin–orbit coupling, a Hubbard U or long-range dispersion forces. VASP gives the energies, forces and stresses, and our own optimiser moves the atoms and the cell, with the stress corrected for the finite cutoff. In our tests, runs on one structure settled in states up to 0.17 eV per atom apart, and volumes were up to 8% too small."}, "values": {"volume_Å3_per_atom": 15.57, "density_g_per_cm3": 6.98, "formation_energy_eV_per_atom": -0.317, "band_gap_eV": 0.0, "magnetic_order": "none"}, "structure": {"cell": {"a": 3.828, "c": 8.501}, "sites": [["Ta", "2a", 0, 0, 0], ["Al", "2b", 0, 0, 0.5], ["Al", "4d", 0, 0.5, 0.25]], "relaxed_in": "MS2", "starting_structure": "a measured one from the Crystallography Open Database", "before_relaxation": {"space_group": "I4/mmm", "cell": {"a": 3.841, "c": 8.54}, "sites": [["Ta", "2a", 0, 0, 0], ["Al", "2b", 0, 0, 0.5], ["Al", "4d", 0, 0.5, 0.25]]}}, "measured": ["Measured at an unlisted temperature: a = 3.841 Å and c = 8.540 Å (Condron et al., Inorganic Chemistry, 2003; COD 4312726). The relaxed volume is 1.1% smaller."], "notes_on_the_results": {"notes": ["Relaxed TaAl₃: space group I4/mmm, 4 atoms in the primitive cell, 15.57 Å³ per atom, 6.98 g/cm³", "Neighbours: Ta has 12 Al (4 at 2.71 and 8 at 2.86 Å) [cuboctahedron]. Al1 has 4 Ta at 2.71 Å and 8 Al at 2.86 Å [cuboctahedron]. Al2 has 8 Al (4 at 2.71 and 4 at 2.86 Å) and 4 Ta at 2.86 Å [cuboctahedron]. The shortest Ta–Ta distance is 3.83 Å.", "Formation energy: −0.317 eV per atom, from bcc Ta (space group Im-3m) and fcc Al (space group Fm-3m).", "Magnetism: no moments survive from a start with parallel spins.", "Band gap (MS2): none, as the valence and conduction bands overlap, by at least 0.53 eV. The density of states at the Fermi level, averaged over about 0.1 eV, is 0.17 per eV per atom."]}, "run_times": {"this_calculation": ["VASP, MS2 single point (4 atoms, 75 k-points, spin-polarised, light settings): 28 s on 4 vCPUs (AMD EPYC).", "The learned potential PET-OMat, finite-difference Hessian to precondition DFT's relaxation, 2 runs (4 atoms): 6 to 10 s each on 4 vCPUs.", "VASP, MS2 relaxation (4 atoms, 400 k-points, 3 steps): 91 s on 4 vCPUs (AMD EPYC).", "VASP, MS2 relaxation (4 atoms, 2,025 k-points, 3 steps): 2.3 min on 16 vCPUs (Intel Xeon).", "VASP, MS2 single point with band energies (4 atoms, 800 k-points, bands at 730 k-points): 7.8 min on 4 vCPUs (AMD EPYC).", "Together these used 77 vCPU-minutes."]}}